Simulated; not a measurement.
{"formula": "MgNiCo5O12", "space_group": "P1", "property": "refractive index and optical absorption", "method": {"name": "r²SCAN+U+rVV10 by independent particles, moved to HSE06's gap, without excitons, local fields, phonons or spin–orbit coupling", "program": "dft", "known_error": "In our test on pyrite, in which so large a shift was set by d levels, this method put the edge of absorption over 1 eV too high."}, "notes": ["In a magnet one shift for all transitions is crude, and those within an ion's own shell, which colour many such crystals, are missing. Local fields would lower the index and the absorption most for light polarised perpendicular to its layers. In our tests on four layered semiconductors, that index less the one within the layers was 0.2 to 0.6 too high, so a large birefringence may be half the real one, and a small one many times too small or of the wrong sign.", "The onsets share the error of HSE06's gap. In our tests on 44 magnetic insulators of 3d metals, HSE06 missed the measured gap, mostly an edge of absorption, by 0.7 eV on average, and was usually too wide.", "The remaining notes are on the crystal's structure and ground state.", "In our tests on oxides, the gap in r²SCAN with a U missed measured ones by 0.5 eV on average, and was about as often too wide as too narrow.", "r²SCAN+U+rVV10 can choose the wrong magnetic order, or give one to a crystal that really has none.", "With a U, an order of the d orbitals can distort a crystal far more than it really does."], "caution": "Some of these results are doubtful; see the notes after them.", "structure": {"cell": {"a": 4.819, "b": 4.824, "c": 9.338, "alpha": 85.04, "beta": 80.08, "gamma": 60.05}, "sites": [["Mg", "1a", 0, 0, 0], ["Ni", "1a", 0.5764, 0.003, 0.2605], ["Co", "1a", 0.0924, 0.001, 0.7185], ["Co", "1a", 0.2452, 0.6684, 0.2618], ["Co", "1a", 0.4188, 0.3349, 0.7382], ["Co", "1a", 0.7535, 0.6678, 0.7365], ["Co", "1a", 0.9096, 0.3388, 0.2649], ["O", "1a", 0.0484, 0.3198, 0.8419], ["O", "1a", 0.119, 0.6593, 0.6313], ["O", "1a", 0.2117, 0.3322, 0.3627], ["O", "1a", 0.2709, 0.0078, 0.1528], ["O", "1a", 0.3699, 0.6847, 0.842], ["O", "1a", 0.4642, 0.9987, 0.6328], ["O", "1a", 0.547, 0.6714, 0.3627], ["O", "1a", 0.6261, 0.3247, 0.152], ["O", "1a", 0.7356, 0.9981, 0.8423], ["O", "1a", 0.7798, 0.3465, 0.6322], ["O", "1a", 0.8717, 0.006, 0.3628], ["O", "1a", 0.9435, 0.6799, 0.1522]], "relaxed_in": "r²SCAN+U+rVV10 (U = 2.4 eV on Ni and 2.3 eV on Co)", "starting_structure": "a calculated one from the Materials Project"}, "values": {"refractive_index_at_long_wavelengths": 2.68, "electronic_permittivity": 7.17, "refractive_index_at_589_nm": 3.01, "refractive_index_at_589_nm_by_polarisation": {"perpendicular to the ab plane": 2.52, "nearly perpendicular to the ac plane": 3.22, "at 4° from a": 3.25}, "birefringence_at_long_wavelengths": 0.551, "birefringence_at_589_nm": 0.73, "abbe_number": null, "onset_of_direct_absorption_at_1_per_μm_eV": 2.55, "onset_above_band_gap_eV": 0.07, "onset_of_direct_absorption_at_10_per_μm_eV": 2.7, "direct_absorption_at_589_nm_per_μm": 0, "efficiency_of_an_ideal_solar_cell_0.5_μm_thick_by_direct_absorption_percent": 11.3}, "ground_state": {"method": "r²SCAN+U+rVV10", "program": "dft", "energy_above_hull_meV_per_atom": 139, "magnetic_order": "antiferromagnetic"}, "notes_on_the_results": {"notes": ["The shift to HSE06's gap, of 1.04 eV, is probably set by d or f levels. It would then be false for the other transitions, and this spectrum far from the real one.", "Every transition is moved up by 1.04 eV, which makes the least direct gap 2.55 eV, as in HSE06. The band gap in HSE06 is 2.48 eV, and without phonons nothing is absorbed between the two. The calculated cell, of 38 atoms, is nearly 6 copies of a smaller one, whose bands it folds together, so the least direct gap here may be an indirect gap of that smaller cell.", "The transition across r²SCAN+U+rVV10's least direct gap is weak: its Kane energy 2|p|²/m is 0.04 eV, as a mean over polarisations. The first transition at that point whose mean Kane energy is 1 eV or more lies 2.62 eV higher.", "The polarisations' onsets lie close together: their spread, from where one reaches 1 per μm to where all do, is 0.03 eV.", "Up to 10 eV, the mean ε₂, smoothed by 0.1 eV, has peaks of 9.1 at 4.0 eV and 10 at 5.6 eV.", "The mean index rises by 0.6221 from 656 to 486 nm, for an Abbe number of 3.2, which doesn't count, since the crystal absorbs at or near those wavelengths.", "Sunlight (AM1.5G) offers 6.5 mA/cm² above the band gap of 2.48 eV, of which a film 500 nm thick on a mirror, with no reflection at its front, absorbs 5.6 by direct transitions. With only the radiative loss of a perfect absorber with that gap, a film's efficiency would be 11.3%.", "If this gap lies between the filled and the empty d levels of Ni, HSE06 may overstate it, since in pyrite it sets such levels over 1 eV farther apart than GW does (Zhang and Jiang, 2021, Front. Chem. 9, 747972). The onsets would then be too high, and the index too low.", "The remaining notes are on the crystal's structure and ground state.", "The crystal's structure is within 0.1 Å of space group Cm.", "The crystal's relaxation began in space group Cm with 19 atoms in the primitive cell, and didn't keep that symmetry."]}, "run_times": {"this_property": ["HSE06 single point with band energies (38 atoms, 20 k-points, bands at 8 k-points, spin-polarised): 4.3 min on 16 vCPUs (AMD EPYC).", "r²SCAN+U+rVV10 single point with independent-particle optics (38 atoms, 112 k-points, 56-point k-mesh for the optics, 336 bands, k·p interpolation between the k-points, spin-polarised): 4.7 min on 16 vCPUs (AMD EPYC).", "r²SCAN+U+rVV10 single point with independent-particle optics (38 atoms, 112 k-points, 1 k-point for the optics, 110 empty bands, spin-polarised): 7.8 min on 16 vCPUs (AMD EPYC).", "Together these used 4.5 vCPU-hours."]}}